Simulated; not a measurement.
{"formula": "MnO2", "space_group": "I4/m", "property": "orbital make-up of the electronic states", "method": {"name": "r²SCAN+U (U = 1.7 eV on Mn), with Löwdin's projections of the states", "program": "our DFT code", "known_error": "In our tests on eleven compounds of Cr to Ni, VASP's U, which acts on other orbitals than our DFT code's, gave the d states 1 to 9 points more of the valence edge, in one made the lowest empty state another band's, and moved the d states' centre up by up to 0.4 eV and the anion's p down by up to 0.6 in the five where those were compared, while another choice of orbitals often changes a share by 10 to 60% of itself."}, "notes": ["Our DFT code projects the states on free atoms' orbitals, made orthogonal by Löwdin's method, and our own script averages over energy, so counts and shares are approximate.", "A shell's centre is the mean energy of the middle 80% of its filled states, over all its element's atoms, and its marks are the means around their 10% and 90% points. Its count includes its share of the bonds, so a formally empty shell has one too.", "What a shell has below the lowest energy that is counted, as in the 2s bands of N, O and F, is left out, so its count can be short.", "Energies are from the valence-band top, and states are counted down to −12 eV. A shell may have gaps between its marks, so its centre is a mean and needn't be a level. Weight in a distant band can pull a mark far out, and the centre too.", "The U lowers the filled states of the shell that it acts on and raises the empty ones, so these figures depend on its size.", "The shares of the highest filled and the lowest empty state are means over any states that are degenerate with them. Those within 0.3 eV can differ, since a flatter band nearby can outweigh that state.", "The rest of the states lies in shells that aren't named, such as most elements' outer s, or in no orbital, as between the atoms. Most metals' empty p shells aren't projected on, so their neighbours' counts and shares take in part of that weight.", "The remaining notes are on the crystal's structure and ground state.", "In our tests on oxides, the gap in r²SCAN with a U missed measured ones by 0.5 eV on average, and was about as often too wide as too narrow.", "r²SCAN+U can choose the wrong magnetic order, or give one to a crystal that really has none."], "caution": "The crystal's structure or ground state is in some doubt; see the notes after the results.", "structure": {"cell": {"a": 9.717, "c": 2.863}, "sites": [["Mn", "8h", 0.1513, 0.3323, 0], ["O", "8h", 0.0426, 0.6624, 0], ["O", "8h", 0.2966, 0.6555, 0]], "relaxed_in": "r²SCAN+U (U = 1.7 eV on Mn)", "starting_structure": "a calculated one from the Materials Project"}, "values": {"filled_shells": {"Mn 3d": {"electrons_per_atom": 4.8, "centre_eV": -4.03, "lower_mark_eV": -6.2, "upper_mark_eV": -1.4}, "O 2p": {"electrons_per_atom": 4.9, "centre_eV": -3.09, "lower_mark_eV": -5.7, "upper_mark_eV": -0.8}}, "shares_within_0.3_eV_of_the_valence_band_top_percent": {"O 2p": 79, "Mn 3d": 19, "the rest": 1}, "shares_within_0.3_eV_of_the_conduction_band_bottom_percent": {"Mn 3d": 64, "O 2p": 30, "the rest": 7}, "shares_of_the_highest_filled_state_percent": {"O 2p": 76, "Mn 3d": 23, "the rest": 1}, "shares_of_the_lowest_empty_state_percent": {"Mn 3d": 73, "O 2p": 21, "the rest": 6}}, "ground_state": {"method": "r²SCAN+U", "program": "our DFT code", "energy_above_hull_meV_per_atom": 8, "magnetic_order": "antiferromagnetic"}, "notes_on_the_results": {"notes": ["The remaining notes are on the crystal's structure and ground state.", "The crystal lies 8 meV per atom above another structure of this formula, a measured one (COD 1514234) in space group P4_2/mnm."]}, "run_times": {"this_property": ["Our DFT code, r²SCAN+U single point with density of states (12 atoms, 9×9×9 k-mesh, 20×20×20 k-mesh for the density of states, spin-polarised): 3.5 min on 16 vCPUs (AMD EPYC)."]}}